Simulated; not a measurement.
{"formula": "Sc4Mg5Hf", "space_group": "P4/mmm", "property": "optical response and colour of a metal", "method": {"name": "r²SCAN", "program": "dft", "known_error": "In our tests on 21 metals, its reflectance near 633 nm missed the measured one by 4 percentage points in the median, but by 19 to 28 in copper, TiN and AuAl₂, and in an earlier test by 38 in VN."}, "notes": ["The spectrum is that of independent particles, without local fields or spin–orbit coupling. The free electrons' damping isn't calculated, but taken as 0.1 eV. The transitions between bands are smeared by 0.1 eV, and their lifetimes, which would smooth peaks and dips, are left out.", "A reflectance is a flat surface's at normal incidence, and the colour is that of its mirror reflection in daylight. They and ε are means over polarisations. The film is free-standing and has that mean ε, and the sunlight is AM1.5G. The sphere is far smaller than the wavelength, and a value for a range is a mean over photon energy.", "These are the figures of the magnetic order that is given, and can change much with that order. The plasma energy and colour can be far off if the moments are false.", "The lowest plasmon is taken as the first energy at which ε₁ rises through zero with an ε₂ under 2, or under 5 if that zero is sharp. The strongest peak of energy loss can lie far higher. Over 8 eV ε₁ often grazes zero, so the plasmon can be many eV wide, and another zero could have counted. Its energy hasn't been tested against measurement."], "caution": "The crystal's structure or ground state is in some doubt; see the notes after the results.", "values": {"unscreened_plasma_energy_of_free_electrons_eV": 3.11, "least_unscreened_plasma_energy_over_polarisations_eV": 2.41, "polarisation_of_plasmon_and_onset": "across c", "lowest_plasmon_eV": 12.16, "interband_onset_eV": null, "reflectance_percent": {"450 nm": 60, "550 nm": 59, "633 nm": 56, "650 nm": 56}, "permittivity_at_633_nm": {"ε1": -2.4, "ε2": 20}, "interband_ε2": {"0.5 eV": 42, "0.75 eV": 25, "1 eV": 19, "1.25 eV": 22, "1.5 eV": 23, "2 eV": 20, "3 eV": 7.7, "5 eV": 7.1}, "plasmonic_quality_−ε1/ε2_at_633_nm": 0.12, "colour_CIELAB": {"L*": 81, "a*": -2, "b*": -1, "C*": 3}, "sunlight_absorbed_by_an_opaque_piece_percent": 42, "daylight_through_a_10_nm_film_percent": 24, "width_of_hyperbolic_range_eV": 0.0, "absorption_of_a_small_sphere_in_water_um2_per_um3": {"400 to 700 nm": 21, "700 to 1350 nm": 6.3}, "mean_interband_ε2_from_800_to_2500_nm": 24}, "structure": {"cell": {"a": 3.54, "c": 18.166}, "sites": [["Sc", "2g", 0, 0, 0.1016], ["Sc", "2g", 0, 0, 0.3064], ["Mg", "1c", 0.5, 0.5, 0], ["Mg", "2h", 0.5, 0.5, 0.2039], ["Mg", "2h", 0.5, 0.5, 0.4046], ["Hf", "1b", 0, 0, 0.5]], "relaxed_in": "r²SCAN", "starting_structure": "a calculated one from the Alexandria database"}, "ground_state": {"method": "r²SCAN", "program": "dft", "energy_above_hull_meV_per_atom": 47, "magnetic_order": "antiferromagnetic", "kind_of_order_is_decided_in_this_method": false}, "notes_on_the_results": {"notes": ["The free electrons' plasma energy is 3.11 eV (3.4 across c and 2.4 along c). The plasmon is given for light polarised across c, where the crystal conducts best. That polarisation's ε₁ first rises through zero at 1.07 eV, but with an ε₂ of 20 that is too damped to count as a plasmon. The lowest zero that is sharp, or has little loss, is the plasmon at 12.16 eV.", "Up to 8 eV, the mean ε₂ of the transitions between bands has a local peak of 11 at 5.5 eV. For light polarised across c, the ε₂ of the transitions between bands is already over 1 at 0.3 eV, the lowest energy that is looked at, so no onset is given. A clear window, in which it stays under 1 just above the plasmon, is looked for only where the plasmon lies under 5 eV.", "Between 0.5 and 5 eV, a small sphere of it in water absorbs with its most prominent peak at 3.68 eV, where its cross-section for each volume is 76 μm² per μm³ and ε is −2.3 + 4.5i for the polarisation that absorbs most. The sphere's plasmon needs ε₁ near −3.5 and a small ε₂.", "From 1.54 eV to 1.72 eV, ε₁ is negative for one polarisation and positive for another, and that is the widest of several such stretches. But to count as hyperbolic it has to be larger in size than ε₂ in both, and no such range is 0.05 eV wide. Within that stretch it comes nearest at 1.64 eV, where ε is −1.0 + 22i across c and 1.2 + 23i along c.", "The remaining notes are on the crystal's structure and ground state.", "The magnetic order is undecided, since the lowest states are too close to rank with confidence. DFT often gives a metal weak moments that the real one lacks, so this one's may not be real."]}, "run_times": {"this_property": ["r²SCAN single point with independent-particle optics (10 atoms, 392 k-points, 154 bands, k·p interpolation between the k-points, spin-polarised): 91 s on 16 vCPUs (AMD EPYC)."]}}